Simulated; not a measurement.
{"formula": "CuAl2", "space_group": "I4_1/amd", "property": "optical response and colour of a metal", "method": {"name": "r²SCAN", "program": "dft", "known_error": "In our tests on 21 metals, its reflectance near 633 nm missed the measured one by 4 percentage points in the median, but by 19 to 28 in copper, TiN and AuAl₂, and in an earlier test by 38 in VN."}, "notes": ["The spectrum is that of independent particles, without local fields or spin–orbit coupling. The free electrons' damping isn't calculated, but taken as 0.1 eV. The transitions between bands are smeared by 0.1 eV, and their lifetimes, which would smooth peaks and dips, are left out.", "A reflectance is a flat surface's at normal incidence, and the colour is that of its mirror reflection in daylight. They and ε are means over polarisations. The film is free-standing and has that mean ε, and the sunlight is AM1.5G. The sphere is far smaller than the wavelength, and a value for a range is a mean over photon energy. The dip is the lowest clear local minimum from 390 to 750 nm, and its place is only rough.", "r²SCAN puts the filled d bands of Cu too high, so any transitions from them begin too low, in a true metal by some tenths of an eV.", "The lowest plasmon is taken as the first energy at which ε₁ rises through zero with an ε₂ under 2, or under 5 if that zero is sharp. The strongest peak of energy loss can lie far higher. Over 8 eV ε₁ often grazes zero, so the plasmon can be many eV wide, and another zero could have counted. Its energy hasn't been tested against measurement."], "structure": {"origin_choice": 2, "cell": {"a": 2.786, "c": 22.882}, "sites": [["Cu", "4a", 0, 0.75, 0.125], ["Al", "8e", 0, 0.25, 0.3025]], "relaxed_in": "r²SCAN", "starting_structure": "a calculated one from the Alexandria database"}, "values": {"unscreened_plasma_energy_of_free_electrons_eV": 7.33, "least_unscreened_plasma_energy_over_polarisations_eV": 5.46, "polarisation_of_plasmon_and_onset": "across c", "lowest_plasmon_eV": 16.07, "interband_onset_eV": null, "reflectance_percent": {"450 nm": 76, "550 nm": 75, "633 nm": 75, "650 nm": 75}, "permittivity_at_633_nm": {"ε1": -23, "ε2": 33}, "dip_in_reflectance": {"wavelength_nm": 390, "reflectance_percent": 71}, "interband_ε2": {"0.5 eV": 53, "0.75 eV": 43, "1 eV": 65, "1.25 eV": 58, "1.5 eV": 39, "2 eV": 32, "3 eV": 13, "5 eV": 4.9}, "plasmonic_quality_−ε1/ε2_at_633_nm": 0.69, "colour_CIELAB": {"L*": 89, "a*": 0, "b*": 0, "C*": 0}, "sunlight_absorbed_by_an_opaque_piece_percent": 23, "daylight_through_a_10_nm_film_percent": 12, "width_of_hyperbolic_range_eV": 0.0, "absorption_of_a_small_sphere_in_water_um2_per_um3": {"400 to 700 nm": 8.1, "700 to 1350 nm": 2.4}, "mean_interband_ε2_from_800_to_2500_nm": 53}, "ground_state": {"method": "r²SCAN", "program": "dft", "energy_above_hull_meV_per_atom": 120, "magnetic_order": "none"}, "notes_on_the_results": {"notes": ["The free electrons' plasma energy is 7.33 eV (8.1 across c and 5.5 along c). The plasmon is given for light polarised across c, where the crystal conducts best. With the transitions between bands, the lowest plasmon lies at 16.07 eV, where that polarisation's ε₁ rises through zero and ε₂, with the free electrons' part, is 0.34.", "Up to 8 eV, the mean ε₂ of the transitions between bands has a local peak of 71 at 1.1 eV. For light polarised across c, the ε₂ of the transitions between bands is already over 1 at 0.3 eV, the lowest energy that is looked at, so no onset is given. A clear window, in which it stays under 1 just above the plasmon, is looked for only where the plasmon lies under 5 eV.", "At 633 nm, depending on the polarisation, it reflects 77% across c and 72% along c, a contrast of 5 points.", "The absorption of a small sphere of it in water has no strong, clear peak between 0.5 and 5 eV, but rises to 79 μm² per μm³ by 5 eV. The sphere's plasmon needs ε₁ near −3.5 and a small ε₂.", "From 0.70 eV to 1.08 eV, ε₁ is negative for one polarisation and positive for another. But to count as hyperbolic it has to be larger in size than ε₂ in both, and no such range is 0.05 eV wide. Within that stretch it comes nearest at 0.84 eV, where ε is −58 + 51i across c and 28 + 74i along c.", "The remaining notes are on the crystal's structure and ground state.", "The crystal lies 120 meV per atom above another structure of this formula, one from the Materials Project in space group Fm-3m."]}, "run_times": {"this_property": ["r²SCAN single point with independent-particle optics (6 atoms, 648 k-points, 55 bands, k·p interpolation between the k-points): 35 s on 4 vCPUs (AMD EPYC)."]}}